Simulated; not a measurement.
{"formula": "CrS2", "space_group": "Fd-3m", "property": "electric field gradients and quadrupole couplings", "method": {"name": "r²SCAN", "program": "dft", "known_error": "In our tests on 74 crystals, none a known magnet or with a U, 83 quadrupole couplings lay typically 10% from the measured ones, but small ones can be far off, and in four salts with nearly degenerate d orbitals Fe's Mössbauer splittings were mostly 1.6 to 3 times too large."}, "notes": ["The gradients are for atoms at rest. Vzz is the tensor's principal value of largest size. A coupling is the size of eQVzz/h, for the isotope's tabulated quadrupole moment Q (Stone, IAEA, INDC(NDS)-0833, 2021).", "The gradients are those of the magnetic state, whose order, uneven filling of the orbitals or slight distortion can give a site a gradient or an asymmetry that the structure's symmetry forbids. Where it makes a site's atoms differ, the largest is given. An NQR line leaves out the hyperfine field of that order, which would split it.", "The remaining notes are on the crystal's structure and ground state.", "Without a U, r²SCAN can turn an insulating sulfide or selenide with moments into a metal, as r²SCAN did GaV₄S₈ in our tests, though most such metals had no gap in HSE06 either.", "r²SCAN can give a metal moments that are too large, or that the real one lacks, and can choose the wrong order."], "caution": "Some of these results are doubtful; see the notes after them.", "values": {"sites": {"Cr": {"Vzz_1e21_V_per_m2": 1.56, "asymmetry": 0.0, "isotope": "53Cr", "quadrupole_coupling_size_MHz": 5.68, "highest_NQR_line_MHz": 2.84}, "S": {"Vzz_1e21_V_per_m2": -1.79, "asymmetry": 0.0, "Vzz_axis": "along ⟨111⟩", "isotope": "33S", "quadrupole_coupling_size_MHz": 3.0, "highest_NQR_line_MHz": 1.5}}}, "structure": {"origin_choice": 2, "cell": {"a": 9.56}, "sites": [["Cr", "16c", 0, 0, 0], ["S", "32e", 0.2466, 0.2466, 0.2466]], "relaxed_in": "r²SCAN", "starting_structure": "a calculated one from the Materials Project"}, "ground_state": {"method": "r²SCAN", "program": "dft", "energy_above_hull_meV_per_atom": 155, "magnetic_order": "ferromagnetic"}, "notes_on_the_results": {"notes": ["Among the atoms of S, Vzz lies along 4 different directions.", "By Löwdin's projections, S's p orbital along the axis of Vzz holds 1.53 electrons, and the two across it 1.47 each on average. These counts move charge from anions to cations, so they compare only between sites with like neighbours, and to about 0.03 electron. In our tests an imbalance of under 0.2 electron followed the gradient poorly.", "At Cr, a coarser mesh of k-points may change the gradient by up to a quarter, or by 0.04 × 10²¹ V/m² where it is small.", "The remaining notes are on the crystal's structure and ground state.", "The crystal's relaxation began in space group R-3m with 12 atoms in the primitive cell, and ended within 0.03 Å of the higher symmetry of space group Fd-3m.", "The search of magnetic orders also led to another form, with space group F-43m and 18.20 Å³ per atom, which is 8 meV per atom lower.", "Another structure of this formula, one from the Materials Project in space group P-3m1, lies 24 meV per atom below the crystal."]}, "run_times": {"this_property": ["r²SCAN single point with electric field gradients (12 atoms, 1,024 k-points, spin-polarised): 13 s on 16 vCPUs (AMD EPYC).", "r²SCAN single point with electric field gradients (12 atoms, 432 k-points, spin-polarised): 60 s on 4 vCPUs (Intel Xeon).", "r²SCAN single point (12 atoms, 432 k-points, spin-polarised): 70 s on 4 vCPUs (Intel Xeon).", "Together these used 12 vCPU-minutes."]}}